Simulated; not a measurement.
{"formula": "Mn2Pt6B", "space_group": "Fm-3m", "property": "magnetic ground state among collinear orders", "method": {"name": "r²SCAN", "program": "dft", "known_error": "On metals of V to Ni other than oxides and halides in our tests, it told rightly whether a magnet has a net moment or is an antiferromagnet in 82 of 96, made strong magnets' net moments 14% too large on average, and gave moments to 13 of 22 that have no magnetic order. Its competing phases and elements may have used any of our builds. Put on one zero, their energies agreed within 0.13 meV per atom in nine of ten, but about one magnetic run in fifty ended in another state."}, "notes": ["The moments are spins alone, and a site's is that within a sphere whose radius is about 0.4 of its atom's shortest bond.", "The values with spin–orbit coupling rest on a further run, with no atom moved and the spins started along c. All the others leave it out.", "Moments that are too large can reverse the polarisation's sign, as they do in iron.", "In our tests r²SCAN made most magnetic metals' net moments too large, a few by over half. A weak moment can be several times too large, and even a large one may not be real."], "caution": "Some of these results are doubtful; see the notes after them.", "structure": {"cell": {"a": 8.064}, "sites": [["Mn", "8c", 0.25, 0.25, 0.25], ["Pt", "24e", 0.2574, 0, 0], ["B", "4a", 0, 0, 0]], "relaxed_in": "r²SCAN", "starting_structure": "a calculated one from the Alexandria database"}, "values": {"magnetic_order": "ferromagnetic", "kind_of_order_is_decided_in_this_method": false, "net_moment_μB_per_formula_unit": 9.7, "magnetisation_T": 0.86, "site_moments_μB": {"Mn": 4.33, "Pt": 0.16}, "spin_polarisation_at_fermi_level_percent": -1, "with_spin_orbit": {"sizes_of_spin_moments_μB": {"Mn": 4.3}, "net_spin_moment_μB_per_formula_unit": 9.47}, "without_it_on_the_same_k_points": {"sizes_of_spin_moments_μB": {"Mn": 4.31}, "net_spin_moment_μB_per_formula_unit": 9.51}, "list_of_orders": [{"order": "parallel spins", "energy_meV_per_magnetic_atom": 0}, {"order": "spins opposed in 1/3 of the Mn–Mn pairs at 4.03 Å", "energy_meV_per_magnetic_atom": 2.8}, {"order": "spins opposed in 2/3 of the Mn–Mn pairs at 4.03 Å", "energy_meV_per_magnetic_atom": 8.0}, {"order": "spins opposed in half of the Mn–Mn pairs at 4.03 Å", "energy_meV_per_magnetic_atom": 28}, {"order": "spins opposed in all of the Mn–Mn pairs at 4.03 Å", "energy_meV_per_magnetic_atom": 105}]}, "ground_state": {"method": "r²SCAN", "program": "dft", "energy_above_hull_meV_per_atom": 0}, "notes_on_the_results": {"notes": ["By their coarse meshes of k-points, the list's energies can be several meV off.", "The polarisation is averaged over about 0.1 eV, and is negative since it favours the minority spin.", "The magnetic order is undecided, since the lowest states are too close to rank with confidence. One of them has opposed spins and no net moment, and the values are for another.", "This is the lowest state found from six collinear starts. The list's distances and energies, per Mn, are from rougher runs with fewer k-points, on the structure relaxed from parallel spins. With the two compared states relaxed and with the full k-points, the best other state lies 1.2 meV per Mn higher."]}}